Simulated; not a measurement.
{"formula": "KPO3NH3", "space_group": "P2_1/c", "property": "refractive index and optical absorption", "method": {"name": "r²SCAN by independent particles, moved to HSE06's gap, without excitons, local fields, phonons or spin–orbit coupling", "program": "dft", "known_error": "In our tests on 54 crystals with direct gaps over 1.2 eV, it missed the refractive index measured below the gap by 3% on average, while Abbe numbers were about a quarter too high, and absorption near the edge was often only half the measured."}, "notes": ["The onsets share the error of HSE06's gap. In our tests on 19 crystals other than halides to which it gave over 6 eV, HSE06 missed the measured gap, mostly an edge of absorption, by 0.65 eV on average, and was usually too narrow.", "The remaining notes are on the crystal's structure and ground state.", "The gap in r²SCAN is typically 20 to 30% too narrow, by our tests."], "caution": "The crystal's structure or ground state is in some doubt; see the notes after the results.", "structure": {"cell": {"a": 6.118, "b": 6.878, "c": 11.872, "beta": 120.42}, "sites": [["K", "4e", 0.0386, 0.0114, 0.2901], ["P", "4e", 0.34, 0.6588, 0.5889], ["O", "4e", 0.1406, 0.7041, 0.4491], ["O", "4e", 0.2698, 0.7155, 0.6896], ["O", "4e", 0.3908, 0.205, 0.8752], ["N", "4e", 0.3354, 0.103, 0.0901], ["H", "4e", 0.1613, 0.1514, 0.0755], ["H", "4e", 0.3566, 0.1525, 0.0133], ["H", "4e", 0.4798, 0.1638, 0.1763]], "relaxed_in": "r²SCAN", "starting_structure": "a calculated one from the Materials Project"}, "values": {"refractive_index_at_long_wavelengths": 1.52, "electronic_permittivity": 2.3, "refractive_index_at_589_nm": 1.53, "refractive_index_at_589_nm_by_polarisation": {"along b": 1.5, "nearly perpendicular to the ab plane": 1.54, "at 4° from a": 1.54}, "birefringence_at_long_wavelengths": 0.041, "birefringence_at_589_nm": 0.042, "abbe_number": 77, "onset_of_direct_absorption_at_1_per_μm_eV": 7.57, "onset_above_band_gap_eV": 1.05, "onset_of_direct_absorption_at_10_per_μm_eV": 8.23, "direct_absorption_at_589_nm_per_μm": 0, "efficiency_of_an_ideal_solar_cell_0.5_μm_thick_by_direct_absorption_percent": 0.0}, "ground_state": {"method": "r²SCAN", "program": "dft", "energy_above_hull_meV_per_atom": 0, "magnetic_order": "none"}, "notes_on_the_results": {"notes": ["Every transition is moved up by 1.12 eV, which makes the least direct gap 6.56 eV, as in HSE06. The band gap in HSE06 is 6.52 eV, and without phonons nothing is absorbed between the two.", "The transition across r²SCAN's least direct gap, at Γ, is forbidden or nearly so: its Kane energy 2|p|²/m is under 0.01 eV. The first transition at that point whose mean Kane energy is 1 eV or more lies 1.30 eV higher.", "Direct absorption that is under 1 per μm, but can still matter in a thick piece, begins at the least direct gap of 6.56 eV.", "Some polarisation reaches 1 per μm at 7.53 eV, and at 7.68 eV all of them do, a spread of 0.15 eV. The first polarisation lies at 22° from a and the last at 48° from c, 86° apart.", "Up to 14 eV, the mean ε₂, smoothed, has a peak of 2.7 at 11.8 eV.", "The remaining notes are on the crystal's structure and ground state.", "Learned potentials relaxed some other structures of this formula and put them higher, and DFT didn't calculate them, so one may still be lower."]}, "run_times": {"this_property": ["HSE06 single point with band energies (36 atoms, 12 k-points, bands at 6 k-points): 15 s on 16 vCPUs (AMD EPYC).", "r²SCAN single point with independent-particle optics, 2 runs (36 atoms, 36 k-points): 12 s (1 k-point for the optics, 64 empty bands) and 2.3 min (98 empty bands) on 16 vCPUs (AMD EPYC).", "Together these used 43 vCPU-minutes."]}}